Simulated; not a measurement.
{"formula": "Y2(CO3)3", "space_group": "I2_13", "property": "point defect", "of": {"defect": "La on Y's site"}, "method": {"name": "DD-RSH-CAM supercell at one k-point, with the atoms held where r²SCAN left them after a search in PBEsol, and corrected for its size", "program": "VASP 6.6.1, with our DFT code for the band gap and the permittivities, and pydefect 0.10.1 for the correction"}, "notes": ["VASP then ran DD-RSH-CAM on six of the defect's structures and on the perfect cell, with the atoms held. Those are the states that were stable in r²SCAN or might become so, with any other spin that lay lowest in PBEsol but that neither of the two could hold, and the hybrid hasn't tested any other charge. The valence-band top is the perfect cell's highest level, moved by r²SCAN's step from its k-point to the true top, and the gap of 10.5 eV is DD-RSH-CAM's by our DFT code. DD-RSH-CAM's share of exact exchange falls from 100% at short range to 38% at long range, which is the inverse of the crystal's electronic permittivity, and is half way between at 0.4 Å.", "Where La has a partly filled d or f shell, its levels are less sure, since its structures and spins come from semilocal functionals, and a hybrid too can misplace such a shell.", "The remaining notes are on the crystal's structure and ground state.", "The gap in r²SCAN is typically 20 to 30% too narrow, by our tests."], "caution": "Some of these results are doubtful; see the notes after them.", "structure": {"cell": {"a": 9.12}, "sites": [["Y", "8a", 0.0281, 0.0281, 0.0281], ["C", "12b", 0.3371, 0, 0.25], ["O", "12b", 0.4778, 0, 0.25], ["O", "24c", 0.0032, 0.3723, 0.2694]], "relaxed_in": "r²SCAN", "starting_structure": "a guess, made by putting other elements into another crystal's structure, and relaxing or resizing it with learned potentials"}, "values": {"host_band_gap_eV": 10.45, "stable_charges": null, "transition_levels": [{"charges": "+1/0", "above_valence_band_eV": null, "below_conduction_band_eV": null}, {"charges": "0/-2", "above_valence_band_eV": 8.95, "below_conduction_band_eV": 1.5}, {"charges": "-2/-3", "above_valence_band_eV": 9.13, "below_conduction_band_eV": 1.32}, {"charges": "-3/-4", "above_valence_band_eV": 10.06, "below_conduction_band_eV": 0.39}]}, "ground_state": {"method": "r²SCAN", "program": "our DFT code", "energy_above_hull_meV_per_atom": 0, "magnetic_order": "none"}, "notes_on_the_results": {"notes": ["Charges from +2 to −4 were calculated, in a supercell of 112 atoms whose images lie 12.9 Å apart. There, at one mean-value k-point, away from Γ, VASP relaxed 25 defect structures with PBEsol, and then, with r²SCAN, the best at each charge that the defect held. A relaxation stops, often at its first step in the second functional, once it is predicted to gain under 4 meV more in the first or 8 meV in the second, and that gain is counted. One that runs out of steps may have up to 50 meV left. The size correction (after Kumagai and Oba) uses a static permittivity of 7.4.", "The study in r²SCAN has these doubts. A hole traps itself beside it by 1.45 eV, and in the perfect crystal by 1.45 eV, so the defect hardly binds it, and the energy and levels at a charge of +1 aren't counted. The hybrid ran only on its structures, so a level beside a charge of +1 isn't settled here either.", "As the Fermi level rises through the gap, the defect's charge seems to go from +1 to 0, then −2, then −3, then −4. (+1/0) isn't settled, and came out 2.24 eV above the valence-band top and 8.22 eV below the conduction-band bottom. (0/−2) lies 8.95 eV above the valence-band top and 1.50 eV below the conduction-band bottom. It takes more than one electron at once, but there the charge −1 lies 0.01 eV higher, so near that a negative U isn't shown. (−2/−3) lies 9.13 eV above the valence-band top and 1.32 eV below the conduction-band bottom. (−3/−4) lies 10.06 eV above the valence-band top and 0.39 eV below the conduction-band bottom.", "Counting from the valence-band top, the study from r²SCAN's energies, in HSE06's gap of 7.7 eV, has (+1/0) at 1.45 eV; (0/−2) at 6.45 eV; (−2/−3) at 6.95 eV. That puts (+1/0) 6.28 eV, (0/−2) 1.28 eV and (−2/−3) 0.78 eV below HSE06's conduction-band bottom. That study's energy at a charge of +1 isn't plain r²SCAN's, whose self-interaction tends to spread a carrier. The trapped hole's energy is taken from its orbital, as calculated in the same structure without that carrier. Not all of that study's levels are settled.", "At a charge of 0, it has 9 O at 2.46 to 2.61 Å and 3 C at 2.91 Å, where Y had 9 O at 2.35 to 2.55 Å and 3 C at 2.83 Å. At a charge of +1, with one unpaired electron and 76% of the atoms' spin on one O, it has 9 O at 2.45 to 2.79 Å and 3 C at 2.86 to 2.91 Å, where Y had 9 O at 2.35 to 2.55 Å and 3 C at 2.83 Å, and one O atom has moved 1.1 Å off its site. At a charge of −2, it has 5 O at 2.14 to 2.68 Å and 2 C at 2.65 to 3.00 Å, where Y had 9 O at 2.35 to 2.55 Å and 3 C at 2.83 Å (of which 1 C is now 3.13 Å away and 4 O are now 2.69 to 3.28 Å away), and lies 0.8 Å off the site, and 2 O atoms have moved 0.8 to 1.1 Å off their sites. At a charge of −3, with one unpaired electron and 48% of the atoms' spin on one C, it has 4 O at 2.15 to 2.71 Å and 1 C at 2.69 Å, where Y had 9 O at 2.35 to 2.55 Å and 3 C at 2.83 Å (of which 2 C are now 3.06 to 3.16 Å away and 5 O are now 2.69 to 3.18 Å away), and lies 0.7 Å off the site, and one C atom has moved 1.1 Å off its site. At a charge of −4, it has 4 O at 2.16 to 2.71 Å and 1 C at 2.57 Å, where Y had 9 O at 2.35 to 2.55 Å and 3 C at 2.83 Å (of which 2 C are now 3.09 to 3.19 Å away and 5 O are now 2.73 to 3.44 Å away), and lies 0.7 Å off the site, and 2 O atoms have moved 0.9 to 1.0 Å off their sites.", "At a charge of +1, DD-RSH-CAM leaves a force of 2.9 eV/Å, net of any in the perfect cell, on an atom, so that state might gain up to some tenths of an eV by relaxing. With self-interaction taken out, the study in r²SCAN traps a hole 1.45 eV from the valence-band top, at a charge of +1. Methods can differ by half an eV or more on such a carrier, even on one structure.", "An electron that might trap itself beside it wasn't sought. This La has its usual valence at a charge of 0, so at −2, −3 and −4 the last electrons may be trapped on the host's atoms beside it. Only the nearest neighbours are listed, so longer bonds may be left out.", "In the study in r²SCAN, the last electron at a charge of −2, −3 and −4 is bound hardly more deeply, if at all, than one that traps itself in the perfect crystal, which gains 1.74 eV with its self-interaction avoided. So it may belong or pass to the host, and those charges may not be stable. In our tests on nine oxides of Zn, Cd or main-group metals, DD-RSH-CAM's gap was always wider than the measured one, by 0.7 eV on average. So this gap may be too wide, and levels may lie nearer one edge or both than is given."], "on_the_method": {"known_error": "This sort of defect wasn't checked systematically, but donors' levels deeper than 0.1 eV were 0.4 eV from measured ones on average, and anion vacancies' 0.2 eV."}}, "run_times": {"this_property": ["Our DFT code, r²SCAN DFPT permittivity and Born charges with their ground state (28 atoms, 3×3×3 k-mesh, further k-points of its own for the field's response): 14 s on 16 vCPUs (AMD EPYC).", "Our DFT code, RPA@r²SCAN dielectric matrix at one q-point with its ground state (28 atoms, 1 k-point, 1,582 empty bands, 150 eV screening cutoff): 41 s on 16 vCPUs (Intel Xeon).", "Our DFT code, DD-RSH-CAM single point (28 atoms, 3×3×3 k-mesh): 64 s on 16 vCPUs (Intel Xeon).", "Our DFT code, DD-RSH-CAM's screened stand-in single point with band energies (28 atoms, 3×3×3 k-mesh, bands at 3 k-points): 90 s on 16 vCPUs (Intel Xeon).", "Our DFT code, r²SCAN single point (28 atoms, 3×3×3 k-mesh): 11 s on 4 vCPUs (AMD EPYC).", "Our DFT code, HSE06 single point with band energies (28 atoms, 3×3×3 k-mesh, bands at 3 k-points): 75 s on 16 vCPUs (AMD EPYC).", "Our DFT code, r²SCAN single point with band energies (28 atoms, 4×4×4 k-mesh, bands at 4 k-points): 17 s on 4 vCPUs (AMD EPYC).", "Our DFT code, r²SCAN DFPT Γ-point phonons, permittivity and Born charges with their ground state (28 atoms, 3×3×3 k-mesh, further k-points of its own for the field's response): 43 s on 16 vCPUs (AMD EPYC).", "pydefect, finite-size charge corrections, 38 runs: 2 to 3 s each on 4 vCPUs, summing to 83 s.", "Its runs, timed or not, include those on the perfect crystal, and the semilocal search for the defect's structures."]}}